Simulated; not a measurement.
{"fragment": "CH3CHCH", "formula": "C3H5", "face": "γ-TiAl(110)", "about": "Part of a network of reactions for the thermal atomic layer deposition of TiAl on itself. The slab was cut from the crystal at rev-vdW-DF2's lattice (a = 2.808, c = 4.064 Å), and is 8.4 Å thick, with its lowest 57% of atoms held and Al outermost. Its indices are those of the usual four-atom cell, whose a is √2 times that one. In rev-vdW-DF2 it had the lowest surface energy, by only 1 to 3%, of 8 endings of 5 low-index faces that aren't polar, each in its smallest cell, at chemical potentials midway between those of the film's equilibria with its two neighbouring solids. In rev-vdW-DF2's tests of this slab with Cl, CO and an adatom, a finer k-mesh than the energies' moved an energy of adsorption by up to 0.02 eV (1.3%), a wider cell (where the site was the same) by 0.02 eV (1.4%), and more held layers by 0.09 eV (6.0%), where the percentages are of those energies' mean size. The film is taken to be this form of the crystal, though it may grow in another, or be amorphous. The clean slab has no moment in rev-vdW-DF2, but r²SCAN+rVV10 has a magnetic state that is 5 meV an atom lower, which isn't used.", "method": "Plane-wave PAW DFT. rev-vdW-DF2 made the structures and vibrations, from starts that learned potentials proposed, and r²SCAN+rVV10, optB88-vdW and RPBE are single points on those structures. optB88-vdW is close kin to rev-vdW-DF2, so their agreement shows little, and RPBE has no dispersion, so it binds large fragments too weakly. A star marks what is adsorbed. Each fragment is alone in its cell on a clean face, where a film that grows is crowded and rough. Energies are electronic, with no zero-point energy unless they say so. The slab is Al48Ti36, with its lowest 48 atoms held, in a cell of 1.37 nm² by 25 Å, with a dipole correction. Its k-mesh is 2×2 shifted for structures and 3×3 for energies, which are extrapolated from a Gaussian smearing of 0.2 eV. Each energy had a search for lower electronic states. rev-vdW-DF2's also tested for a magnet, and the other methods have spin only where it found one. Free molecules and solids were relaxed in rev-vdW-DF2 too, in cells and meshes of their own, and each method has one cutoff for them and the slab. Atoms count as bonded within 1.22 times the sum of their covalent radii plus 0.1 Å, and hollows of different stacking aren't told apart. Wavenumbers are with the slab held still, so by the reduced mass the stretch of a bond to one of its atoms is too low, by up to about half where that atom is much the lighter.", "search": "The learned potential PET-MAD relaxed 112 starts, which were made by docking it at random sites. It then tried 64 changes to the lowest. Another learned potential relaxed 144 more starts. DFT relaxed 4 of the proposed structures.", "known_errors": ["Against 9 binding energies of H, O and small molecules on Ru, Rh and Ir, derived from measurements, the mean absolute error was 0.33 eV (29% of the mean size) in rev-vdW-DF2, 0.49 (43%) in r²SCAN+rVV10, 0.33 (29%) in optB88-vdW and 0.29 (25%) in RPBE. In rev-vdW-DF2, all of them were too strong. RPBE's error is mostly that of NH₃ and two alkanes, which it binds too weakly or not at all. In rev-vdW-DF2, 7 differences between them of over 0.2 eV (0.61 on average) were 25% off, and 100% had the right sign. So rev-vdW-DF2 missed our pass mark (0.2 eV and 25%, with differences under 50% off and 85% right in sign). Trends between faces are barely tested. No measured case had a halogen, a precursor or a large ligand, or was on Mo or a compound.", "A random 75 early fragments were searched again, about three times as hard and from another seed. In rev-vdW-DF2 that found a state over 0.1 eV lower (3% of a mean formation energy) in 6 of them, by at most 0.8 eV. The larger ones among them had had about 50 to 65 starts on PET-MAD, where later ones have 112."], "first_starts_that_became_something_else_on_PET-MAD": {"CH3CCH* + H*": 4}, "formation_energy_eV": {"reaction": "3 CH4(g) → CH3CHCH* + 3.5 H2(g)", "rev-vdW-DF2": 2.42, "r²SCAN+rVV10": 2.73, "optB88-vdW": 2.41, "RPBE": 3.45, "range": "1.04 eV, 38% of their mean size (0.32 eV without RPBE)", "signs": "agree"}, "in_rev-vdW-DF2": {"bonded": "C to 2 Al and 2 Ti; H to 1 Ti; C to 1 Al", "bonds_to_the_slab_Å": {"C1–Ti(s)": [2.18, 2.25], "C1–Al(s)": [2.2, 2.25], "H2–Ti(s)": [1.89], "C3–Al(s)": [2.1]}, "own_bonds_Å": {"C1–H2": 1.16, "C1–C3": 1.49, "C3–H4": 1.1, "C3–C5": 1.52, "C5–H6": 1.1, "C5–H7": 1.11, "C5–H8": 1.1}, "bader_charge_e": -1.76, "bader_charges_e": {"C1": -1.26, "H2": -0.07, "C3": -0.44, "H4": -0.0, "C5": 0.03, "H6": -0.02, "H7": -0.01, "H8": 0.01}, "work_function_eV": {"clean": 4.29, "with_it": 4.13}, "d_band_centre_of_the_bonded_atoms_when_clean_eV": 1.13, "largest_move_of_a_slab_atom_Å": 0.38, "poses_and_their_eV_above_it_on_the_structures_mesh": [["C to 2 Al and 2 Ti; H to 1 Ti; C to 1 Al", 0.0], ["C to 2 Al and 2 Ti; H to 1 Ti; C to 1 Al", 0.06], ["C to 2 Al and 1 Ti; C to 1 Al and 2 Ti; H to 1 Ti", 0.23], ["C to 2 Al and 1 Ti; H to 1 Ti; C to 1 Al", 0.38]], "structure_Å": "C1 0.00 0.00 0.48; H2 0.10 1.15 0.61; C3 -0.69 -0.32 1.76; H4 -0.62 -1.37 2.06; C5 -0.56 0.65 2.92; H6 -0.74 1.69 2.61; H7 0.46 0.61 3.36; H8 -1.28 0.40 3.72; Ti(s) 0.08 -1.42 -1.26; Ti(s) 0.03 1.29 -1.28; Al(s) 2.20 -0.14 0.08; Al(s) -2.19 -0.14 0.31"}, "run_times": ["a search for a fragment's poses with the learned potential PET-MAD (92 atoms): 725 s on 16 vCPUs (Intel Xeon).", "relaxations with a learned potential, and not DFT (92 atoms): 20 s on one shared H100.", "rev-vdW-DF2 relaxation of a slab, 5 runs (84 to 92 atoms): 24 to 200 s each on 16 vCPUs (AMD EPYC, Intel Xeon).", "rev-vdW-DF2 single point on a slab, with a search for lower electronic states, 3 runs (84 to 92 atoms): 22 to 268 s each on 16 vCPUs (AMD EPYC).", "r²SCAN+rVV10 single point on a slab, with a search for lower electronic states, 2 runs (84 to 92 atoms): 85 to 142 s each on 16 vCPUs (AMD EPYC).", "optB88-vdW single point on a slab, with a search for lower electronic states, 2 runs (84 to 92 atoms): 35 to 76 s each on 16 vCPUs (AMD EPYC, Intel Xeon).", "RPBE single point on a slab, with a search for lower electronic states, 2 runs (84 to 92 atoms): 26 to 44 s each on 16 vCPUs (AMD EPYC, Intel Xeon).", "rev-vdW-DF2 force constants of an adsorbate by finite differences in the DFT code, 2 runs (92 atoms): 308 to 708 s each on 16 vCPUs (AMD EPYC, Intel Xeon)."]}